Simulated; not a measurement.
{"formula": "Li2CO3", "space_group": "P6_3/mcm", "property": "spin–orbit splittings at the band edges", "method": {"name": "r²SCAN with spin–orbit coupling", "program": "dft", "known_error": "In our tests on 11 semiconductors with no atom heavier than tellurium, r²SCAN's split-off energies were typically 5% under the measured ones (in Carrier and Wei, arXiv:cond-mat/0403409), while its gaps are usually too narrow, and its spin splittings have had only one test against measurement (Sakano et al., arXiv:1205.3005)."}, "notes": ["The bands, and so the gap, were made self-consistent with spin–orbit coupling, with no atom moved.", "The crystal has an inversion, which with time reversal keeps every level twofold, so no band's spins are split.", "The remaining notes are on the crystal's structure and ground state.", "A real form can lie above another if it is made at high pressure or temperature. DFT can also misrank two forms, as r²SCAN puts rutile above anatase, and hcp Co above bcc.", "The gap in r²SCAN is typically 20 to 30% too narrow, by our tests."], "caution": "The crystal's structure or ground state is in some doubt; see the notes after the results.", "structure": {"cell": {"a": 4.587, "c": 5.296}, "sites": [["Li", "4d", "1/3", "2/3", 0], ["C", "2a", 0, 0, 0.25], ["O", "6g", 0.2813, 0, 0.25]], "relaxed_in": "r²SCAN", "starting_structure": "a calculated one from the Materials Project"}, "values": {"r²SCAN_gap_without_the_coupling_eV": 4.46, "r²SCAN_gap_with_the_coupling_eV": 4.46, "valence_top_at": "K", "conduction_bottom_at": "Γ", "valence_spin_splitting_meV": 0, "valence_spin_splitting_coefficient_α_eV_Å": 0, "conduction_spin_splitting_meV": 0, "conduction_spin_splitting_coefficient_α_eV_Å": 0}, "measured": ["Measured on Li2CO3 (C2/c): optical gap 7.5 eV (roughly, between 7.1 and 7.6 eV by the onset's assumed shape, at 295 K, by reflection electron energy loss spectroscopy)."], "ground_state": {"method": "r²SCAN", "program": "dft", "energy_above_hull_meV_per_atom": 47, "magnetic_order": "none"}, "notes_on_the_results": {"notes": ["Without the coupling, neither edge is a threefold level that lies clear of the other bands, so no split-off energy is given.", "The remaining notes are on the crystal's structure and ground state.", "The crystal lies 47 meV per atom above another structure of this formula, a measured one (COD 9009642) in space group C2/c."]}, "run_times": {"this_property": ["r²SCAN+SOC single point with band energies (12 atoms, 5×5×5 k-mesh, with a search for the band edges over many further k-points): 7 s on 16 vCPUs (AMD EPYC)."]}}